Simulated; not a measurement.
{"formula": "Ti3Cr2Ge3", "space_group": "P6_3/mcm", "property": "relaxed structure and formation energy", "method": {"name": "r²SCAN", "program": "dft", "known_error": "On magnetic metals in our tests, it missed measured formation enthalpies by 0.08 eV per atom and volumes by 2% on average. Its competing phases and elements may have used any of our builds. Put on one zero, their energies agreed within 0.13 meV per atom in nine of ten, but about one magnetic run in fifty ended in another state."}, "notes": ["A learned potential took the relaxation's first steps, and DFT finished it. No distortion of lower symmetry was looked for, except any that an order of spins or orbitals brings, so the crystal may be unstable against one.", "The hull is built from a list of measured and predicted phases of these elements, in the same method. Most of those were relaxed by a learned potential and then loosely by DFT, which in a few left the potential's cell as it was.", "In our tests the cohesive energies of 22 transition metals missed by 0.4 eV per atom on average, and a compound carries its elements' errors in proportion.", "The states at the Fermi level are averaged over about 0.1 eV.", "The formation energy is relative to ω-Ti (lower in r²SCAN than its usual form), antiferromagnetic bcc Cr and diamond Ge.", "Our list of phases has no other structure of this formula, so none was compared.", "r²SCAN puts the magnetic metals Cr, Fe and Co too low in energy beside many of their compounds, so one that has been made can seem unstable, most of all where that element is among its competing phases. In our tests, the formation energies of CoSb, Co₂P, Zr₂Co, HfCo₂, FeGe, FeSi and Cr₃Si lay about 0.1 to 0.2 eV per atom above measured ones, but those of Pt's alloys with Cr or Fe (CrPt₃, FePt, FePt₃ and Fe₃Pt) lay about as far below.", "r²SCAN can give a metal moments that are too large, or that the real one lacks, and can choose the wrong order."], "structure": {"cell": {"a": 7.414, "c": 5.076}, "sites": [["Ti", "6g", 0.2432, 0, 0.25], ["Cr", "4d", "1/3", "2/3", 0], ["Ge", "6g", 0.604, 0, 0.25]], "relaxed_in": "r²SCAN", "before_relaxation": {"source": "a calculated one, made by putting other elements into a structure from the Materials Project or the Crystallography Open Database and relaxing it with the learned potential PET-OMat", "space_group": "P6_3/mcm", "cell": {"a": 7.366, "c": 4.946}, "sites": [["Ti", "6g", 0.244, 0, 0.25], ["Cr", "4d", "1/3", "2/3", 0], ["Ge", "6g", 0.6016, 0, 0.25]]}}, "values": {"formation_energy_eV_per_atom": -0.473, "energy_above_hull_meV_per_atom": 30, "cohesive_energy_eV_per_atom": 4.56, "band_gap_eV": 0.0, "states_at_fermi_level_per_eV_per_atom": 0.87, "unenhanced_sommerfeld_coefficient_mJ_per_K2_per_mol_of_atoms": 2.05, "density_g_per_cm3": 6.4, "volume_Å3_per_atom": 15.1, "magnetic_order": "antiferromagnetic", "kind_of_order_is_decided_in_this_method": true, "net_moment_μB_per_formula_unit": 0.0, "dimensions_of_bonding": 3, "is_polar": false, "nearest_neighbours_Å": {"Cr–Cr": 2.54, "Ti–Ge": 2.56}, "neighbours": {"Ti": "5 Ge (2 at 2.56, 1 at 2.67 and 2 at 2.78 Å), 6 Ti (4 at 3.11 and 2 at 3.12 Å) and 4 Cr at 3.13 Å", "Cr": "2 Cr at 2.54 Å, 6 Ge at 2.60 Å and 6 Ti at 3.13 Å", "Ge": "5 Ti (2 at 2.56, 1 at 2.67 and 2 at 2.78 Å), 4 Cr at 2.60 Å and 2 Ge at 2.97 Å"}, "lowest_mixture_of_other_formulas": [{"formula": "Ti4Cr2Ge5", "space_group": "Ibam", "share_of_atoms": 0.458, "formation_energy_eV_per_atom": -0.494, "structure_is_from": "the Materials Project"}, {"formula": "Ti5Ge4", "space_group": "Pnma", "share_of_atoms": 0.375, "formation_energy_eV_per_atom": -0.737, "structure_is_from": "the Materials Project"}, {"formula": "Cr", "share_of_atoms": 0.167}], "energy_above_that_mixture_meV_per_atom": 30}, "run_times": {"relaxation_and_ground_state": ["The learned potential PET-OMat, first guess at the structure, which DFT may not use (16 atoms): 8 s on 4 vCPUs (AMD EPYC).", "r²SCAN single point (16 atoms, 80 k-points, spin-polarised): 3 s on one H100 GPU.", "r²SCAN single point, 3 runs (16 atoms, spin-polarised): from 52 s (288 k-points, light settings) to 3.1 min (490 k-points) on 4 vCPUs (Intel Xeon), summing to 5.0 min.", "r²SCAN single point, 4 runs (spin-polarised): from 36 s (32 atoms, 100 k-points, light settings) to 85 s (32 atoms, 144 k-points, light settings) on 16 vCPUs (AMD EPYC), summing to 4.2 min.", "r²SCAN relaxation (16 atoms, 200 k-points, spin-polarised, 5 steps): 86 s on 4 vCPUs (AMD EPYC).", "r²SCAN relaxation (32 atoms, 100 k-points, spin-polarised, 7 steps): 2.3 min on 16 vCPUs (AMD EPYC).", "r²SCAN single point, 8 runs (16 atoms, light settings): from 10 s (216 k-points) to 43 s (200 k-points, spin-polarised) on 4 vCPUs (AMD EPYC), summing to 3.8 min.", "r²SCAN single point, 16 runs (spin-polarised): from 11 s (16 atoms, 200 k-points, light settings) to 2.0 min (32 atoms, 144 k-points, light settings) on 16 vCPUs, summing to 11 min.", "r²SCAN single point (16 atoms, 200 k-points, spin-polarised, light settings): 39 s on 4 vCPUs (AMD EPYC 9R45).", "r²SCAN single point (16 atoms, 216 k-points, spin-polarised, light settings): 2.1 min on 16 vCPUs (AMD EPYC).", "r²SCAN relaxation, 4 runs (spin-polarised): from 19 s (16 atoms, 200 k-points, 7 steps) to 79 s (32 atoms, 108 k-points, 6 steps) on 16 vCPUs (AMD EPYC), summing to 3.2 min.", "r²SCAN single point, with its SCF unconverged (16 atoms, 216 k-points, spin-polarised, light settings): 5.8 min on 4 vCPUs (AMD EPYC).", "r²SCAN single point with band energies (16 atoms, 490 k-points, bands at 144 k-points, spin-polarised): 52 s on 16 vCPUs (AMD EPYC).", "Together these used 7.3 vCPU-hours and 3 s of an H100."]}}